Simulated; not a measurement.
{"formula": "V2FeCo9", "space_group": "P4/mmm", "property": "orbital make-up of the electronic states", "method": {"name": "r²SCAN, with Löwdin's projections of the states", "program": "our DFT code", "known_error": "In our tests on 61 crystals, our DFT code and VASP agreed within 0.05 eV on a centre and 1 point on a share nine times in ten, but another choice of orbitals often changes a share by 10 to 60% of itself, and typically moves a centre by 0.1 eV, or by 0.3 for an early metal's d and 0.7 for a metal's p."}, "notes": ["Our DFT code projects the states on free atoms' orbitals, made orthogonal by Löwdin's method, and our own script averages over energy, so counts and shares are approximate.", "A shell's centre is the mean energy of the middle 80% of its filled states, over all its element's atoms, and its marks are the means around their 10% and 90% points. Its count includes its share of the bonds, so a formally empty shell has one too.", "Energies are from the Fermi level, and states are counted down to −12 eV, or −17 for V 3d. A shell may have gaps between its marks, so its centre is a mean and needn't be a level. Weight in a distant band can pull a mark far out, and the centre too.", "Densities of states are of both spins, and are converged to about 5%, except beside narrow peaks and in dips. Those at the Fermi level are averaged over about 0.1 eV, so beside a steep edge they take in its tail.", "The rest of the states lies in shells that aren't named, such as most elements' outer s, or in no orbital, as between the atoms. Most metals' empty p shells aren't projected on, so their neighbours' counts and shares take in part of that weight.", "The remaining notes are on the crystal's structure and ground state.", "r²SCAN puts the magnetic metals Cr, Fe and Co too low in energy beside many of their compounds, so one that has been made can seem unstable, most of all where that element is among its competing phases.", "r²SCAN can give a metal moments that are too large, or that the real one lacks, and can choose the wrong order."], "structure": {"cell": {"a": 3.518, "c": 10.641}, "sites": [["V", "2g", 0, 0, 0.3348], ["Fe", "1a", 0, 0, 0], ["Co", "1c", 0.5, 0.5, 0], ["Co", "2e", 0, 0.5, 0.5], ["Co", "2h", 0.5, 0.5, 0.3349], ["Co", "4i", 0, 0.5, 0.1674]], "relaxed_in": "r²SCAN", "starting_structure": "a calculated one from the Alexandria database"}, "values": {"filled_shells": {"V 3d": {"electrons_per_atom": 3.9, "centre_eV": -2.85, "lower_mark_eV": -4.9, "upper_mark_eV": -0.8}, "Fe 3d": {"electrons_per_atom": 6.7, "centre_eV": -3.13, "lower_mark_eV": -5.2, "upper_mark_eV": -1.0}, "Co 3d": {"electrons_per_atom": 7.8, "centre_eV": -2.61, "lower_mark_eV": -4.6, "upper_mark_eV": -0.8}}, "states_at_the_fermi_level_per_eV_per_atom": 0.82, "mean_states_per_eV_per_atom_in_ranges_from_the_fermi_level": {"−1.5 to 0 eV": 1.13, "−0.3 to 0 eV": 0.74, "0 to 0.3 eV": 0.77, "0 to 1.5 eV": 1.29}, "shares_at_the_fermi_level_percent": {"Co 3d": 82, "V 3d": 8, "Fe 3d": 3, "the rest": 6}, "states_at_the_fermi_level_per_eV_per_atom_of_its_element": {"V 3d": 0.39, "Fe 3d": 0.34, "Co 3d": 0.9}}, "ground_state": {"method": "r²SCAN", "program": "our DFT code", "energy_above_hull_meV_per_atom": 70, "magnetic_order": "ferrimagnetic"}, "notes_on_the_results": {"notes": ["Within 1.5 eV of the Fermi level the density of states, per eV and atom and averaged over about 0.1 eV, is highest (1.79) at +1.00 eV. Within 1.5 eV of the Fermi level it is lowest (0.72) at +0.30 eV."]}, "run_times": {"this_property": ["Our DFT code, r²SCAN single point with density of states (12 atoms, 400 k-points, 2,527-point k-mesh for the density of states, spin-polarised): 57 s on 16 vCPUs (AMD EPYC)."]}}